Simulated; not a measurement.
{"step": "the O vacancy + H₂ → 2 H on its cations", "site": "a vacancy of O", "place": "0.1 Å into the In₀.₅Ga₀.₅As from interface 1, the upper cation-terminated (001) face of In₀.₅Ga₀.₅As under Al₂O₃", "stack": "Al₂O₃ on cation-terminated In₀.₅Ga₀.₅As(001)", "series": ["the reactions of one O vacancy (at O106, a vacancy of O) in a stack of Al₂O₃ on cation-terminated In₀.₅Ga₀.₅As(001), by the reagent", "the step the O vacancy + H₂ → 2 H on its cations, at the O vacancy of amorphous Al₂O₃ in a stack of Al₂O₃ on cation-terminated In₀.₅Ga₀.₅As(001), by its depth at interface 1, the upper cation-terminated (001) face of In₀.₅Ga₀.₅As under Al₂O₃"], "model": "The clean cell has 262 atoms and is 11.8 × 11.7 Å in the plane. It repeats 19 Å of In₀.₅Ga₀.₅As and 13 Å of amorphous Al₂O₃, with no vacuum. The cell is a periodic stack of 19 Å of In₀.₅Ga₀.₅As(001), at its own r²SCAN lattice in the plane, and 13 Å of amorphous Al₂O₃, of about 3.2 g/cm³. The alloy is ordered, with In and Ga in alternate planes that are normal to the interface. The channel's two faces have 19 In–O, 14 Ga–O and 2 Ga–H bonds. The film has just enough oxygen to close every shell. The learned potentials NEP89 and PET-MAD melted the film and cooled it over about 140 ps, with restraints that kept the faces' chosen bonds, the layers and a small dipole, and kept it from crystallising. It was chosen from several such quenches for a clean gap and a weak field in the channel, in r²SCAN. r²SCAN made and undid 12 defects in it, to let it settle, and relaxed its atoms and its period. A real interface has many local structures, and this is only one model. The disorder of so small a cell leaves a built-in field of about 0.5 V/nm in the film, in HSE06, which shifts its levels with depth.", "method": "Plane-wave PAW DFT in our DFT code, with waves that fade out about a cutoff of 510 eV and end at 561, the one k-point (¼, ¼, ¼) and 0.01 eV of Gaussian smearing. A model of springs sketched routes for this step, with its possible partners and the sides from which they meet. A learned potential followed those, and proposed 2 routes. The meta-GGA r²SCAN took a single point at each one's top, and relaxed the ends of each, with all atoms free in a fixed lattice. It ran a climbing-image nudged elastic band of five inner images on 1 of them. The screened hybrid HSE06 then relaxed that route's ends and band again. The values in the double range-separated hybrid HISS are single points on HSE06's structures. The values in r²SCAN+rVV10 and the GGA RPBE are single points on r²SCAN's structures. The periodic images of each stage's fitted dipole are removed by this study's own model of layered dielectrics. Every functional's start, top and end were solved with a search for lower electronic states. This is one step at one site of one model, and another mechanism can be lower. The energies have no vibrations, tunnelling or temperature.", "known_errors": "Against 10 measured activation energies of H₂'s reaction with dangling bonds and of the H's loss, with zero-point terms, HSE06 was 0.35 eV off on average (16% of their size). That missed our marks, but beat predicting no change between like cases. The others' mean misses were: HISS 0.36 eV (17%), r²SCAN 0.39 eV (18%). At the Si and Ge of a channel, its barriers counted from H₂ in the gas were on average 0.33 eV too low (21%), and its energies to free an H atom 0.48 eV too high (18%). Some of the measured barriers count from H₂ dissolved in the oxide, which could move that first error by 0.1 eV (6%) either way. Those are all in Si, SiGe, SiC or SiO₂, and no other material's, passivant's or step's energy was checked. In 162 cases drawn at random, a wider search from another seed found a top over 0.1 eV lower in r²SCAN for 11, by up to 1.05 eV (65% of its barrier). In 124 cases, VASP's r²SCAN barrier on the same structures differed by 0.01 eV on average (0.9%). A site alone was relaxed once from the clean stack's structure, with no search for lower forms. ", "notes": ["In HSE06 and r²SCAN the program warned that an end may lie above its minimum, which would make the barrier from it too low.", "In r²SCAN the path dips at least 0.06 eV under its end on that side of the top, so the barrier from that dip is higher."], "conventions": "The reaction energy is the end's less the start's. Each is this route's own local minimum, with the reactants or the products side by side, and their lowest form can lie well under it. Atoms keep their numbers in the clean stack, but for added ones and the site's own H, which follow those, and z runs across the layers. Each near atom is given in one periodic image, so a bond may cross the cell's edge. An IAO charge is an atom's charge in our DFT code's intrinsic atomic orbitals.", "bonds_in_HSE06": {"broken": ["In103–Ga104", "H263–H264"], "formed": ["In103–H264", "Ga104–H263", "Ga104–H264"]}, "barrier_eV": {"HSE06": 2.02, "HISS": 2.16, "r²SCAN": 1.98, "r²SCAN+rVV10": 1.98, "RPBE": 2.03}, "reverse_barrier_eV": {"HSE06": 0.84, "HISS": 0.99, "r²SCAN": 0.82, "r²SCAN+rVV10": 0.81, "RPBE": 0.68}, "reaction_energy_eV": {"HSE06": 1.19, "HISS": 1.16, "r²SCAN": 1.16, "r²SCAN+rVV10": 1.18, "RPBE": 1.35}, "eV over the neutral site alone and H₂ in the gas": {"start": {"HSE06": 0.09, "HISS": 0.06, "r²SCAN": 0.01, "r²SCAN+rVV10": -0.1, "RPBE": 0.29}, "top": {"HSE06": 2.11, "HISS": 2.21, "r²SCAN": 1.99, "r²SCAN+rVV10": 1.88, "RPBE": 2.32}, "end": {"HSE06": 1.28, "HISS": 1.22, "r²SCAN": 1.17, "r²SCAN+rVV10": 1.07, "RPBE": 1.64}}, "agreement_of_the_functionals": {"spread_of_the_barrier": "0.18 eV, or 9% of HSE06's barrier", "all_give_the_reaction_energy_one_sign": true}, "paths": {"HSE06": {"distance_along_it_angstrom": [0.0, 1.05, 1.58, 3.24, 5.24, 6.71, 6.74], "uncorrected_energy_eV": [0.0, 0.0, 0.01, 0.1, 2.01, 1.17, 1.17], "lengths_angstrom": {"In103–Ga104": [2.66, 2.66, 2.66, 2.66, 3.08, 3.34, 3.34], "In103–H264": [3.21, 3.46, 3.13, 3.02, 1.98, 1.8, 1.8], "Ga104–H263": [3.63, 3.69, 3.86, 2.94, 1.7, 1.57, 1.57], "Ga104–H264": [3.79, 3.74, 3.3, 2.84, 1.76, 1.74, 1.74], "Al177–H263": [4.21, 4.72, 4.73, 3.94, 3.19, 3.23, 3.23], "H263–H264": [0.75, 0.75, 0.74, 0.75, 1.19, 2.42, 2.42]}}, "r²SCAN": {"distance_along_it_angstrom": [0.0, 1.03, 2.91, 4.56, 5.79, 6.82, 7.87], "uncorrected_energy_eV": [0.0, 0.01, 0.2, 1.97, 1.17, 1.08, 1.15], "lengths_angstrom": {"In103–Ga104": [2.65, 2.65, 2.66, 3.08, 3.35, 3.37, 3.33], "In103–H264": [3.19, 3.15, 2.89, 1.97, 1.81, 1.8, 1.81], "Ga104–H263": [3.7, 3.71, 2.67, 1.7, 1.57, 1.54, 1.57], "Ga104–H264": [3.8, 3.51, 2.67, 1.75, 1.71, 1.69, 1.72], "Al177–H263": [4.24, 4.7, 3.69, 3.19, 3.26, 3.1, 3.23], "H263–H264": [0.74, 0.74, 0.75, 1.19, 2.33, 2.37, 2.4]}}}, "hydrogen's_vibrations_in_r²SCAN": {"moving_atoms_with_all_others_held": ["H263", "H264"], "harmonic_modes_per_cm": {"start": [105, 216, 257, 288, 338, 4362], "top": ["1051i", 597, 793, 921, 1395, 1407], "end": [420, 640, 778, 848, 1718, 1814], "H₂ in the gas": [4437]}, "zero_point_energy_to_add_eV": {"barrier": {"H": -0.028, "D": -0.02}, "top_over_H₂_in_the_gas": {"H": 0.04, "D": 0.03}, "reverse_barrier": {"H": -0.068, "D": -0.048}, "reaction_energy": {"H": 0.04, "D": 0.029}}}, "rates": {"about": "Estimates as (kT/h) exp(−barrier/kT), with any zero-point term above, and with no entropy or tunnelling. They are for atoms that already lie as at that end, so the supply of a reactant isn't in them. A barrier under 0.15 eV has none, nor has a path with no top between its ends, or an end that is held or that lies over a dip. The isotope ratio is from the harmonic partition functions of the modes above. An error of 0.1 eV is a factor of 18 at 125 °C, and of 6 at 400 °C.", "forward at 125 °C": {"log10_per_second": {"HSE06": -12.3, "HISS": -14.1, "r²SCAN": -11.8, "r²SCAN+rVV10": -11.8, "RPBE": -12.4}, "spread_in_decades": 2.3, "rate_over_that_with_D_for_every_moving_H": 3.0}, "forward at 400 °C": {"log10_per_second": {"HSE06": -1.8, "HISS": -2.8, "r²SCAN": -1.5, "r²SCAN+rVV10": -1.5, "RPBE": -1.8}, "spread_in_decades": 1.3, "rate_over_that_with_D_for_every_moving_H": 2.4}, "reverse at 125 °C": {"log10_per_second": {"HSE06": 3.1, "HISS": 1.2, "r²SCAN": 3.4, "r²SCAN+rVV10": 3.5, "RPBE": 5.2}, "spread_in_decades": 4.0, "rate_over_that_with_D_for_every_moving_H": 2.1}, "reverse at 400 °C": {"log10_per_second": {"HSE06": 7.4, "HISS": 6.2, "r²SCAN": 7.5, "r²SCAN+rVV10": 7.6, "RPBE": 8.6}, "spread_in_decades": 2.4, "rate_over_that_with_D_for_every_moving_H": 1.7}}, "electrons_in_HSE06": {"gap of In₀.₅Ga₀.₅As, eV": 0.52, "start": {"iao_charges": {"H263": 0.0, "H264": 0.02, "Al177": 1.31, "Ga104": 0.27, "In103": 0.43}}, "top": {"iao_charges": {"H263": -0.08, "H264": 0.03, "Al177": 1.31, "Ga104": 0.27, "In103": 0.44}, "localised orbitals over the valence edge of In₀.₅Ga₀.₅As": [{"eV": -0.32, "spin": "both", "filling": 1.0, "largest_shares": {"H263": 0.08, "In103": 0.05, "H264": 0.05, "As93": 0.04}}]}, "end": {"iao_charges": {"H263": -0.14, "H264": -0.15, "Al177": 1.32, "Ga104": 0.33, "In103": 0.63}}}, "ends_in_HSE06": {"start": [{"atom": "H263", "bonds_angstrom": {"H264": 0.746}}, {"atom": "H264", "bonds_angstrom": {"H263": 0.746}}, {"atom": "Al177", "bonds_angstrom": {"O235": 1.756, "O149": 1.792, "O173": 1.824, "O116": 1.865}, "bond_angles_degrees": [104.0, 107.5, 108.4, 111.2, 112.5, 113.0]}, {"atom": "Ga104", "bonds_angstrom": {"O116": 1.966, "As95": 2.438, "As96": 2.633, "In103": 2.658}, "bond_angles_degrees": [90.1, 92.1, 111.0, 117.9, 119.3, 127.8]}, {"atom": "In103", "bonds_angstrom": {"O115": 2.136, "Ga104": 2.658, "As93": 2.695, "As92": 2.722}, "bond_angles_degrees": [100.9, 101.3, 107.3, 109.3, 114.6, 121.6]}], "end": [{"atom": "H263", "bonds_angstrom": {"Ga104": 1.575}}, {"atom": "H264", "bonds_angstrom": {"Ga104": 1.738, "In103": 1.801}, "bond_angles_degrees": [141.5]}, {"atom": "Al177", "bonds_angstrom": {"O235": 1.763, "O149": 1.787, "O116": 1.825, "O173": 1.832}, "bond_angles_degrees": [104.7, 108.1, 108.5, 109.3, 110.4, 115.6]}, {"atom": "Ga104", "bonds_angstrom": {"H263": 1.575, "H264": 1.738, "O116": 2.113, "As95": 2.53, "As96": 2.687}}, {"atom": "In103", "bonds_angstrom": {"H264": 1.801, "O115": 2.124, "As93": 2.593, "As92": 2.617}, "bond_angles_degrees": [91.3, 96.4, 111.2, 114.1, 118.9, 123.1]}]}, "near_atoms_in_HSE06_angstrom": {"start": {"H264": [1.03, -1.91, 0.85], "H263": [1.02, -1.36, 1.35], "Ga104": [0.25, 1.3, -1.0], "In103": [-1.41, -0.78, -0.89], "O115": [-1.96, -1.67, 0.97], "O173": [-0.95, 0.63, 2.53], "O116": [0.36, 2.47, 0.57], "As96": [2.17, -0.16, -2.06], "Al177": [-1.04, 2.29, 1.79], "Al170": [-1.89, -0.9, 2.57], "O209": [1.43, 2.0, 2.79], "As95": [-0.72, 3.12, -2.3], "O162": [3.22, 1.69, 1.09], "O235": [-2.59, 2.62, 1.03], "Al246": [1.97, 2.98, 1.34], "As93": [-0.58, -2.94, -2.27], "Al207": [2.83, 0.76, 2.65], "Al174": [0.34, 0.85, 3.84], "O136": [1.74, -0.27, 3.7], "H114": [1.86, -3.65, -0.15], "O184": [3.78, -0.5, 1.79], "As92": [-3.65, -0.09, -2.27], "O229": [-1.14, -2.19, 3.56], "Al248": [-3.29, -2.88, 0.88], "In87": [-2.21, 1.51, -3.77], "O149": [-0.88, 3.4, 3.19], "In101": [-2.07, 4.61, -0.34], "O182": [0.51, -4.44, 2.5], "O155": [2.84, -2.69, 3.42], "Al233": [0.92, 3.57, 3.97], "O167": [-1.6, 5.42, 1.79], "Al138": [-1.99, 4.82, 3.53]}, "top, those over 0.1 Å from the start": {"H264": [0.0, 0.0, 0.0], "H263": [1.04, 0.39, 0.41], "Ga104": [0.64, 1.34, -0.94], "In103": [-1.45, -0.92, -0.99], "O116": [0.31, 2.74, 0.62], "As96": [2.18, -0.31, -2.21], "As95": [-0.66, 3.0, -2.23], "As93": [-0.59, -3.04, -2.35]}, "end, those over 0.1 Å from the start": {"H264": [-0.98, 0.43, -0.81], "H263": [1.05, 0.34, 0.49], "Ga104": [0.56, 1.23, -0.71], "In103": [-1.72, -1.18, -1.1], "O116": [0.28, 2.8, 0.67], "As96": [2.18, -0.31, -2.21], "Al177": [-1.05, 2.38, 1.85], "As95": [-0.56, 2.96, -2.18], "Al246": [1.93, 3.09, 1.4], "As93": [-0.52, -3.07, -2.41], "As92": [-3.73, -0.1, -2.39], "In87": [-2.08, 1.47, -3.74], "O149": [-0.9, 3.47, 3.27], "In101": [-2.0, 4.51, -0.3]}}, "run_times": ["r²SCAN relaxation in our DFT code (262 atoms): 176 s on 16 vCPUs (AMD EPYC).", "r²SCAN single point with a search for lower states in our DFT code, 5 runs (261 to 263 atoms): 114 to 156 s each on 32 vCPUs (AMD EPYC, Intel Xeon).", "sketches of the reaction's routes from a model of springs: 4 s on 2 vCPUs (AMD EPYC).", "searches for saddles and their ends with a learned potential, and not DFT (263 atoms): 85 s on one shared H100.", "r²SCAN single point in our DFT code, 2 runs (263 atoms): 64 to 81 s each on 16 vCPUs (AMD EPYC).", "r²SCAN relaxation of a reaction's end in our DFT code, 5 runs (261 to 263 atoms): 250 to 874 s each on 16 vCPUs (AMD EPYC, Intel Xeon).", "r²SCAN elastic band in our DFT code (263 atoms): 760 s on 32 vCPUs (AMD EPYC).", "HSE06 relaxation in our DFT code (262 atoms): 330 s on 32 vCPUs (AMD EPYC).", "HSE06 single point with a search for lower states in our DFT code (262 atoms): 55 s on one H200.", "HSE06 relaxation of a reaction's end in our DFT code (263 atoms): 474 s on 32 vCPUs (AMD EPYC).", "HSE06 relaxation of a reaction's end in our DFT code, 2 runs (261 to 263 atoms): 21 to 34 s each on one H100.", "HSE06 elastic band in our DFT code (263 atoms): 196 s on one H100.", "HSE06 single point with a search for lower states in our DFT code, 4 runs (261 to 263 atoms): 54 to 57 s each on one H100.", "HISS single point with a search for lower states in our DFT code, 5 runs (261 to 263 atoms): 68 to 74 s each on one H100.", "RPBE single point with a search for lower states in our DFT code, 5 runs (261 to 263 atoms): 88 to 118 s each on 32 vCPUs (AMD EPYC, Intel Xeon).", "r²SCAN+rVV10 single point with a search for lower states in our DFT code, 5 runs (261 to 263 atoms): 99 to 120 s each on 32 vCPUs (AMD EPYC).", "r²SCAN displacements of hydrogen in our DFT code, 3 runs (263 atoms): 433 to 761 s each on 16 vCPUs (AMD EPYC, Intel Xeon)."]}